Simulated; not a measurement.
{"formula": "PbU2S5", "space_group": "P2_1/c", "property": "orbital make-up of the electronic states", "method": {"name": "r²SCAN, with Löwdin's projections of the states", "program": "our DFT code", "known_error": "In our tests on 61 crystals, our DFT code and VASP agreed within 0.05 eV on a centre and 1 point on a share nine times in ten, but another choice of orbitals often changes a share by 10 to 60% of itself, and typically moves a centre by 0.1 eV, or by 0.3 for an early metal's d and 0.7 for a metal's p."}, "notes": ["Our DFT code projects the states on free atoms' orbitals, made orthogonal by Löwdin's method, and our own script averages over energy, so counts and shares are approximate.", "A shell's centre is the mean energy of the middle 80% of its filled states, over all its element's atoms, and its marks are the means around their 10% and 90% points. Its count includes its share of the bonds, so a formally empty shell has one too.", "Energies are from the valence-band top, and states are counted down to −12 eV, or −17 for Pb 6s, Pb 6p, U 6d and S 3p. A shell may have gaps between its marks, so its centre is a mean and needn't be a level. Weight in a distant band can pull a mark far out, and the centre too.", "In reality the 5f states of U are much changed by spin–orbit coupling and by correlation, which are left out, so their figures are only a rough guide.", "The shares of the highest filled and the lowest empty state are means over any states that are degenerate with them. Those within 0.3 eV can differ, since a flatter band nearby can outweigh that state.", "The rest of the states lies in shells that aren't named, such as most elements' outer s, or in no orbital, as between the atoms. Most metals' empty p shells aren't projected on, so their neighbours' counts and shares take in part of that weight.", "The d shell of U is wide enough to take in part of the neighbours' states, so its weight in the filled states can be too high.", "These states are calculated without spin–orbit coupling, which would split Pb 6p.", "The remaining notes are on the crystal's structure and ground state.", "A partly filled 5f shell has several states in r²SCAN, and a calculation can end in one that is up to 0.1 eV per atom above the lowest, with another gap and another ranking of the magnetic orders.", "The ground state's moments on uranium are the spins alone, without the orbital moments that spin–orbit coupling brings. The real moments on uranium, and their order, may be quite different, or they may vanish.", "r²SCAN puts the filled 5f levels of uranium too high and the empty ones too low, so the real gap may be much wider than r²SCAN's.", "r²SCAN can choose the wrong magnetic order, or give one to a crystal that really has none."], "caution": "The crystal's structure or ground state is in some doubt; see the notes after the results.", "structure": {"cell": {"a": 8.318, "b": 7.587, "c": 11.813, "beta": 90.25}, "sites": [["Pb", "4e", 0.0242, 0.0052, 0.3194], ["U", "4e", 0.2546, 0.5757, 0.5064], ["U", "4e", 0.4973, 0.0174, 0.6789], ["S", "4e", 0.036, 0.1566, 0.912], ["S", "4e", 0.2728, 0.6966, 0.2824], ["S", "4e", 0.2787, 0.1588, 0.1861], ["S", "4e", 0.2853, 0.5448, 0.9995], ["S", "4e", 0.4548, 0.1588, 0.9007]], "relaxed_in": "r²SCAN", "starting_structure": "a calculated one from the Materials Project"}, "values": {"filled_shells": {"Pb 6s": {"electrons_per_atom": 1.9, "centre_eV": -7.64, "lower_mark_eV": -9.9, "upper_mark_eV": -2.4}, "Pb 6p": {"electrons_per_atom": 1.4, "centre_eV": null, "lower_mark_eV": null, "upper_mark_eV": -2.2}, "U 6d": {"electrons_per_atom": 2.3, "centre_eV": null, "lower_mark_eV": null, "upper_mark_eV": -2.2}, "U 5f": {"electrons_per_atom": 2.8, "centre_eV": -1.02, "lower_mark_eV": -2.9, "upper_mark_eV": -0.3}, "S 3p": {"electrons_per_atom": 4.5, "centre_eV": -3.01, "lower_mark_eV": -4.8, "upper_mark_eV": -1.6}}, "shares_within_0.3_eV_of_the_valence_band_top_percent": {"U 5f": 81, "S 3p": 14, "U 6d": 3, "Pb 6p": 1, "the rest": 2}, "shares_within_0.3_eV_of_the_conduction_band_bottom_percent": {"U 5f": 88, "S 3p": 5, "U 6d": 4, "Pb 6p": 1, "the rest": 2}, "shares_of_the_highest_filled_state_percent": {"U 5f": 77, "S 3p": 18, "U 6d": 3, "the rest": 2}, "shares_of_the_lowest_empty_state_percent": {"U 5f": 90, "U 6d": 4, "S 3p": 3, "Pb 6p": 1, "the rest": 1}, "other_spins_edge_below_the_valence_band_top_eV": 1.0, "other_spins_edge_above_the_conduction_band_bottom_eV": 0.82, "top_and_bottom_have_opposite_spins": false}, "ground_state": {"method": "r²SCAN", "program": "our DFT code", "energy_above_hull_meV_per_atom": 0, "magnetic_order": "ferromagnetic"}, "notes_on_the_results": {"notes": ["Part of Pb 6p lies far down, among the s bands, which pull its lower mark down to −12.7 eV, and can pull its centre too, which comes out at −4.81 eV, so neither is given as a value.", "Part of U 6d lies far down, among the s bands, which pull its lower mark down to −12.8 eV, and can pull its centre too, which comes out at −5.18 eV, so neither is given as a value.", "The remaining notes are on the crystal's structure and ground state.", "The ground state's band edges weren't searched for again with spin–orbit coupling, so its gap with that may be too wide."]}, "run_times": {"this_property": ["Our DFT code, r²SCAN single point with density of states (32 atoms, 48 k-points, 280-point k-mesh for the density of states, spin-polarised): 9.0 min on 32 vCPUs (AMD EPYC)."]}}